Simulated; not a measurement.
{"formula": "Ge5Se4S", "space_group": "C2/m", "property": "band gap", "method": {"name": "HSE06, without phonons or spin–orbit coupling, but for the values that name the coupling", "program": "dft"}, "notes": ["The change that spin–orbit coupling makes to the gap is from HSE06 made self-consistent with it.", "Coordinates of k are in the reciprocal axes of the conventional cell."], "caution": "Some of these results are doubtful; see the notes after them.", "structure": {"cell": {"a": 13.07, "b": 3.947, "c": 9.663, "beta": 119.5}, "sites": [["Ge", "2a", 0, 0, 0], ["Ge", "4i", 0.1965, 0, 0.7944], ["Ge", "4i", 0.4025, 0, 0.5953], ["Se", "4i", 0.1983, 0, 0.3027], ["Se", "4i", 0.3979, 0, 0.0983], ["S", "2c", 0, 0, 0.5]], "relaxed_in": "r²SCAN", "starting_structure": "a calculated one from the Alexandria database"}, "values": {"band_gap_eV": 0.15, "gap_type": "direct", "valence_top_at": "zone-boundary point k = (1, 0, −0.5)", "conduction_bottom_at": "zone-boundary point k = (1, 0, −0.5)", "least_direct_gap_eV": 0.15, "band_gap_with_spin_orbit_eV": 0.13, "least_direct_gap_with_spin_orbit_eV": 0.13}, "ground_state": {"method": "r²SCAN", "program": "dft", "energy_above_hull_meV_per_atom": 120, "band_gap_eV": 0.0, "magnetic_order": "none"}, "notes_on_the_results": {"notes": ["The conduction bands are as low at the zone-boundary point k = (0, 0, 0.5), to within 0.01 eV.", "In so narrow a gap the coupling may have inverted the bands, which this calculation doesn't check.", "The remaining notes are on the crystal's structure and ground state.", "The ground state's bands, in r²SCAN, touch or overlap only slightly, and that functional can close a real gap."], "on_the_method": {"known_error": "In our tests on 27 semiconductors to which it gave under 1 eV, HSE06 missed the measured gap by 0.2 eV on average."}}, "run_times": {"this_property": ["HSE06 single point with band energies, 12 runs (10 atoms): from 19 s (36 k-points, bands at 7 k-points) to 39 s (81 k-points, bands at 5 k-points) on 16 vCPUs (AMD EPYC), summing to 5.7 min.", "r²SCAN+SOC single point with band energies (10 atoms, 81 k-points, with a search for the band edges over many further k-points): 15 s on 16 vCPUs (AMD EPYC).", "HSE06+SOC single point with band energies, 4 runs (10 atoms, 54 k-points): from 2.2 min to 2.9 min (both of those: bands at 5 k-points) on 32 vCPUs (AMD EPYC), summing to 9.9 min.", "Together these used 6.9 vCPU-hours."]}}